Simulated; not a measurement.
{"formula": "Na10O3Cl4", "space_group": "I4/mmm", "property": "band gap", "method": {"name": "HSE06, without phonons or spin–orbit coupling, but for the values that name the coupling", "program": "dft", "known_error": "In our tests on 150 semiconductors to which it gave 1 to 4 eV, HSE06 missed the measured gap by 0.3 eV on average, and was up to about 1 eV too narrow in ionic ones."}, "structure": {"cell": {"a": 4.445, "c": 31.977}, "sites": [["Na", "4c", 0, 0.5, 0], ["Na", "4e", 0, 0, 0.07], ["Na", "4e", 0, 0, 0.2098], ["Na", "8g", 0, 0.5, 0.1396], ["O", "2a", 0, 0, 0], ["O", "4e", 0, 0, 0.1401], ["Cl", "4e", 0, 0, 0.2948], ["Cl", "4e", 0, 0, 0.4303]], "relaxed_in": "r²SCAN", "starting_structure": "a calculated one from the Alexandria database"}, "values": {"band_gap_eV": 3.57, "gap_type": "direct", "valence_top_at": "Γ", "conduction_bottom_at": "Γ", "least_direct_gap_eV": 3.57, "band_gap_with_spin_orbit_eV": 3.56}, "ground_state": {"method": "r²SCAN", "program": "dft", "energy_above_hull_meV_per_atom": 11, "band_gap_eV": 2.73, "magnetic_order": "none"}, "notes_on_the_results": {"notes": ["The gap with spin–orbit coupling is HSE06's, less the 0.01 eV that the coupling takes from the gap in r²SCAN on this structure."]}, "run_times": {"this_property": ["HSE06 single point with band energies (17 atoms, 25 k-points, bands at 4 k-points): 9 s on 16 vCPUs (AMD EPYC).", "r²SCAN+SOC single point with band energies (17 atoms, 25 k-points, with a search for the band edges over many further k-points): 8 s on 16 vCPUs (Intel Xeon).", "Together these used 4.5 vCPU-minutes.", "Of these, the runs added for a study of the band edges with spin–orbit coupling (methods run: r²SCAN+SOC) used 2.1 vCPU-minutes.", "A calculation may also rest on runs that weren't added for it."]}}